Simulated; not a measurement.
{"formula": "C12H23NO6", "space_group": "P1", "property": "relaxed structure and formation energy", "method": {"name": "r²SCAN+rVV10", "program": "dft", "known_error": "On molecular and organic crystals with hydrogen in our tests, none with a Hubbard U, it put 14 formation energies 0.1 eV per atom below their measured enthalpies, and made volumes 5% too small, on average. Its competing phases and elements may have used any of our builds. Put on one zero, their energies agreed within 0.13 meV per atom in nine of ten, but about one magnetic run in fifty ended in another state."}, "notes": ["The hull is built from a list of measured and predicted phases of these elements, in the same method. Most of those were relaxed by a learned potential and then loosely by DFT, which in a few left the potential's cell as it was.", "The formation energy leaves out zero-point energy, which matters with so much hydrogen.", "The cohesive energy is relative to free atoms, and not to free molecules.", "An organic compound can lie far above the hull and still keep, since its bonds change only over high barriers.", "The groups are judged by their atoms' distances, and leave out bonds to metals.", "A label such as C1 counts that element's sites, in the structure's order.", "The formation energy is relative to graphite, H₂ molecules, O₂ molecules and N₂ molecules.", "Our list of phases has no other structure of this formula, so none was compared.", "In a crystal of molecules, the gap in r²SCAN+rVV10 was typically 35 to 45% narrower than by G₀W₀ in our tests."], "values": {"formation_energy_eV_per_atom": -0.426, "energy_above_hull_meV_per_atom": 129, "cohesive_energy_eV_per_atom": 4.43, "band_gap_eV": 4.99, "gap_is_direct": false, "least_direct_gap_eV": 5.0, "density_g_per_cm3": 1.31, "volume_Å3_per_atom": 8.35, "magnetic_order": "none", "covalent_groups_of_non_metals_per_formula_unit": {"C12H21NO5": 1, "H2O": 1}, "dimensions_of_bonding": 0, "is_polar": true, "nearest_neighbours_Å": {"H–O": 0.98, "C–H": 1.09, "C–O": 1.23, "C–N": 1.34}, "neighbours": {"C1": "2 H at 1.09 and 1.10 Å (109° apart), 1 N at 1.46 Å and 1 C at 1.53 Å (N–C–C 102°)", "C2": "2 O at 1.23 and 1.30 Å (124° apart) and 1 C at 1.51 Å", "C3": "2 O at 1.23 and 1.34 Å and 1 N at 1.34 Å", "C4, C5 and C7": "3 H at 1.09 Å and 1 C at 1.52 Å", "C6": "1 O at 1.48 Å and 3 C at 1.52 Å", "C8": "2 H at 1.10 Å (107° apart), 1 O at 1.41 Å and 1 C at 1.51 Å (O–C–C 109°)", "C9": "2 H at 1.09 Å (109° apart) and 2 C at 1.53 and 1.54 Å (C–C–C 104°)", "C10": "1 H at 1.10 Å and 3 C (1 at 1.51 and 2 at 1.53 Å)", "C11": "3 H (1 at 1.09 and 2 at 1.10 Å) and 1 O at 1.41 Å", "C12": "1 H at 1.09 Å, 1 N at 1.46 Å and 2 C at 1.51 and 1.54 Å", "H1, H2, H3, H4, H5, H7, H8, H9, H11, H12, H13, H15, H16, H17, H18, H19, H20, H21, H22 and H23": "1 C at 1.09 to 1.10 Å", "H6": "1 O at 1.05 Å, facing 1 O at 1.45 Å (O–H···O 173°)", "H10 and H14": "1 O at 0.98 to 0.99 Å, facing 1 O at 1.70 to 1.72 Å (O–H···O 173 to 178°)", "O1 and O5": "2 C at 1.34 to 1.48 Å (113 to 121° apart)", "O2": "1 H at 1.05 Å and 1 C at 1.30 Å", "O3 and O6": "1 C at 1.23 Å", "O4": "2 H at 0.98 and 0.99 Å (108° apart)", "N": "3 C (1 at 1.34 and 2 at 1.46 Å)"}, "lowest_mixture_of_other_formulas": [{"formula": "H2O", "space_group": "R-3", "share_of_atoms": 0.357, "formation_energy_eV_per_atom": -1.067, "structure_is_from": "the Materials Project"}, {"formula": "CH4", "space_group": "I-43m", "share_of_atoms": 0.238, "formation_energy_eV_per_atom": -0.258, "structure_is_from": "the Materials Project"}, {"formula": "C", "share_of_atoms": 0.238}, {"formula": "NH3·H2O", "space_group": "Pbca", "share_of_atoms": 0.167, "formation_energy_eV_per_atom": -0.675}], "energy_above_that_mixture_meV_per_atom": 129}, "measured": ["Measured at 170 K: a = 5.895 Å, b = 7.811 Å, c = 8.529 Å, α = 71.67°, β = 86.27° and γ = 86.17° (Ge et al., Green Chemistry, 2024; COD 7248017). The relaxed volume is 5.7% smaller. In the measured cell, the relaxed fractional coordinates put every atom but H within 0.09 Å of its measured place, and every H within 0.29 Å. A measured place of H is often rough, above all where it was found with X-rays, which hardly see H and put it too near the atom that it is bonded to.", "Measured: volume 8.85 Å³/atom (170 K, diffraction)."], "structure": {"cell": {"a": 5.723, "b": 7.646, "c": 8.489, "alpha": 71.27, "beta": 86.24, "gamma": 85.94}, "sites": [["C", "1a", 0, 0, 0], ["C", "1a", 0.014, 0.4862, 0.8862], ["C", "1a", 0.1794, 0.1764, 0.7284], ["C", "1a", 0.2033, 0.5688, 0.3499], ["C", "1a", 0.2195, 0.2365, 0.3655], ["C", "1a", 0.2895, 0.3738, 0.4471], ["C", "1a", 0.5517, 0.3658, 0.4696], ["C", "1a", 0.6906, 0.9134, 0.2403], ["C", "1a", 0.7432, 0.2409, 0.0434], ["C", "1a", 0.7512, 0.0343, 0.0647], ["C", "1a", 0.7915, 0.8492, 0.5186], ["C", "1a", 0.8824, 0.3248, 0.8774], ["H", "1a", 0.0193, 0.8794, 0.9578], ["H", "1a", 0.0155, 0.5736, 0.3325], ["H", "1a", 0.0293, 0.2301, 0.3718], ["H", "1a", 0.1268, 0.9859, 0.0954], ["H", "1a", 0.2351, 0.6656, 0.4158], ["H", "1a", 0.317, 0.5704, 0.9135], ["H", "1a", 0.2945, 0.098, 0.4257], ["H", "1a", 0.2942, 0.6129, 0.2276], ["H", "1a", 0.2788, 0.2816, 0.2345], ["H", "1a", 0.3988, 0.8385, 0.8551], ["H", "1a", 0.5058, 0.9406, 0.274], ["H", "1a", 0.5924, 0.466, 0.5295], ["H", "1a", 0.5663, 0.3032, 0.0405], ["H", "1a", 0.6171, 0.693, 0.9037], ["H", "1a", 0.6168, 0.2281, 0.5424], ["H", "1a", 0.6418, 0.4032, 0.3467], ["H", "1a", 0.6091, 0.8741, 0.5582], ["H", "1a", 0.6272, 0.0095, 0.9821], ["H", "1a", 0.7117, 0.7666, 0.2487], ["H", "1a", 0.7646, 0.3775, 0.7742], ["H", "1a", 0.8258, 0.7006, 0.5398], ["H", "1a", 0.8328, 0.2609, 0.1455], ["H", "1a", 0.909, 0.8929, 0.5932], ["O", "1a", 0.1595, 0.341, 0.6097], ["O", "1a", 0.2383, 0.4538, 0.9054], ["O", "1a", 0.314, 0.0464, 0.7189], ["O", "1a", 0.4506, 0.7166, 0.931], ["O", "1a", 0.8387, 0.9525, 0.3501], ["O", "1a", 0.9096, 0.6336, 0.8818], ["N", "1a", 0.0316, 0.169, 0.8599]], "relaxed_in": "r²SCAN+rVV10", "before_relaxation": {"source": "a measured one from the Crystallography Open Database", "space_group": "P1", "cell": {"a": 5.895, "b": 7.811, "c": 8.529, "alpha": 71.67, "beta": 86.27, "gamma": 86.17}, "sites": [["C", "1a", 0, 0, 0], ["C", "1a", 0.0074, 0.4768, 0.8886], ["C", "1a", 0.1785, 0.1717, 0.7315], ["C", "1a", 0.2011, 0.5563, 0.3584], ["C", "1a", 0.226, 0.233, 0.3683], ["C", "1a", 0.287, 0.3667, 0.4531], ["C", "1a", 0.5391, 0.3615, 0.4779], ["C", "1a", 0.6931, 0.9132, 0.2335], ["C", "1a", 0.7414, 0.2337, 0.0374], ["C", "1a", 0.7557, 0.0312, 0.0598], ["C", "1a", 0.7804, 0.8529, 0.512], ["C", "1a", 0.8846, 0.3169, 0.8768], ["H", "1a", 0.0162, 0.8917, 0.9628], ["H", "1a", 0.0387, 0.556, 0.3404], ["H", "1a", 0.0601, 0.2322, 0.3659], ["H", "1a", 0.1082, 0.9869, 0.0875], ["H", "1a", 0.2237, 0.6379, 0.4223], ["H", "1a", 0.2825, 0.5436, 0.9071], ["H", "1a", 0.2864, 0.112, 0.4294], ["H", "1a", 0.2855, 0.5973, 0.2515], ["H", "1a", 0.2921, 0.2684, 0.255], ["H", "1a", 0.4059, 0.8212, 0.8687], ["H", "1a", 0.5307, 0.9363, 0.2614], ["H", "1a", 0.5677, 0.4409, 0.5427], ["H", "1a", 0.5818, 0.2824, 0.0266], ["H", "1a", 0.5908, 0.6907, 0.9048], ["H", "1a", 0.5918, 0.2376, 0.5371], ["H", "1a", 0.6213, 0.4024, 0.3701], ["H", "1a", 0.6233, 0.8827, 0.5429], ["H", "1a", 0.6505, 0.0079, 0.9823], ["H", "1a", 0.7169, 0.7843, 0.2409], ["H", "1a", 0.7827, 0.3578, 0.7814], ["H", "1a", 0.7984, 0.7236, 0.5251], ["H", "1a", 0.8052, 0.2586, 0.1322], ["H", "1a", 0.8845, 0.8829, 0.5834], ["O", "1a", 0.1564, 0.3317, 0.6129], ["O", "1a", 0.2242, 0.4468, 0.9118], ["O", "1a", 0.3103, 0.0465, 0.7228], ["O", "1a", 0.4465, 0.7108, 0.9247], ["O", "1a", 0.8312, 0.9533, 0.3451], ["O", "1a", 0.9044, 0.619, 0.8815], ["N", "1a", 0.0344, 0.1658, 0.8613]]}}, "notes_on_the_results": {"notes": ["DFT reaches this structure both by itself and after a learned potential has taken the relaxation's first steps. No distortion of lower symmetry was looked for, except any that an order of spins or orbitals brings, so the crystal may be unstable against one.", "Its volume ends 6% smaller than in the measured structure from which it began. The calculation leaves out thermal and zero-point expansion.", "The strongest bonds, judged by their lengths, form separate C₁₂H₂₁O₅N and H₂O groups, and the shortest contact between those is H–O at 1.45 Å. Between atoms other than H it is O–O at 2.49 Å.", "No moments survive from a start with parallel spins.", "The band gap is indirect, from Γ to the zone-boundary point k = (0, 0.5, 0.5). The least direct gap lies at Γ. Here k is in the reciprocal axes of the conventional cell."]}, "run_times": {"relaxation_and_ground_state": ["The learned potential PET-MAD, first guess at the structure, which DFT may not use (42 atoms): 47 s on 4 vCPUs (AMD EPYC).", "r²SCAN+rVV10 single point, 2 runs (42 atoms, 24 k-points, spin-polarised): 17 s each on 16 vCPUs (Intel Xeon).", "r²SCAN+rVV10 relaxation, 4 runs (42 atoms): from 14 s (24 k-points, 6 steps) to 36 s (120 k-points, 2 steps) on 16 vCPUs (Intel Xeon), summing to 1.8 min.", "r²SCAN+rVV10 single point with band energies, 2 runs (42 atoms, 24 k-points): 9 s (bands at 37 k-points) and 27 s (bands at 124 k-points) on 16 vCPUs.", "Together these used 50 vCPU-minutes."]}}